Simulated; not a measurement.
{"what": "The passage of one Ir atom through monolayer h-BN with a single B vacancy, at 2% biaxial tension.", "series": ["Metals through monolayer h-BN with a single B vacancy, at 2% biaxial tension (the metal changes)", "Ir through monolayer h-BN with a single B vacancy, under biaxial tension (the strain changes)"], "method": "Plane-wave PAW DFT in our DFT code, with a smooth cutoff about 570 eV, Gaussian smearing of 0.01 eV, a dipole correction and a search for lower electronic states at each minimum and top. Structures, and every value that names no other method, are from r²SCAN+rVV10 on Γ alone, at its own lattice constant. The values of HSE06+rVV10, rev-vdW-DF2, RPBE are single points at those structures, and not their own minima or saddles. HSE06's rVV10 has our DFT code's own fitted damping. RPBE has no dispersion. The periodic cell is neutral, with one guest, and the sheet free-standing, with no substrate, metal film or field. Energies are static, with no zero-point or thermal terms, and with collinear spin and no spin–orbit coupling.", "search": "The learned potential PET-MAD-S 1.6 proposed the structures: it dropped the atom on up to ten spots of each face (or of one, where they're alike) and put it at 16 random places in the sheet, all within 2.3 Å of the defect's middle, and relaxed 9 ways through, of which 1 had its minima relaxed in DFT. The minima and tops given here were then relaxed in r²SCAN+rVV10, with every atom free and the cell fixed, the tops by a climbing elastic band. The atom was also dropped into the widest channel in r²SCAN+rVV10 itself. The path is the lowest over all those hops, which may be joined through copies by symmetry. Hops that looked far lower than the highest weren't climbed. No path was tried on which the atom stays behind in place of one of the sheet's, so a lower route may exist.", "lab_check": "The barriers are unchecked, as we found no measured one for a metal's passage through a known opening. Against related measurements, mostly on supported sheets or bulk crystals, r²SCAN+rVV10 missed two of our marks. Taking a top under the free atom's energy plus 0.3 eV as passable, it gave 4 of 5 reported outcomes (3 of them inferred with DFT's help), but not the only one that was blocked, Au at bilayer silica. For K on graphene it gave a binding 46% (0.46 eV) stronger, and a height just over 7% lower, than those on graphite, against marks of 25% and 7%. It met our marks on 6 bond lengths in graphene's holes (1.2% off on average; 4 are EXAFS fits of N-doped carbon powders) and on adatoms' sites and magnetism (5 of 6 right, but not Co's site).", "known_errors": "The search can miss a lower path or minimum. A second one, with other random starts and twice the effort, moved 5 of 58 random cases' barriers by over 0.1 eV: one down by 0.4 eV (53%), and four up by 8 to 14%. Another learned potential led DFT to a barrier over 0.1 eV lower in 2 of 27 (by 4 to 5%), and to such a deeper minimum in 1 of 28 (by 7% of its binding). Cells about twice as large moved 10 barriers by 0.05 eV on average (1.5% of their mean, but 45% of the smallest), and their binding energies by up to 7%, though the cases that depend most on the k-mesh weren't among them. In 4 cases VASP, on the same structures, differed by up to 0.02 eV in the barrier (at most 8%) and up to 0.13 eV in the binding energy (29% of that one).", "definitions": "A minimum counts if the guest has pulled none of the sheet's atoms from its place and lies within 3.1 Å of the defect's axis, or else only where no other was found. A landing is the lowest such one that an atom dropped from that side relaxed into, which can lie within the sheet, or at which the proposed paths stopped at over 0.5 Å from the middle on that side, if the way from there has the same top. A barrier is the path's top over that landing, so it leaves out the energy to get away again afterwards. The binding energy is the free atom's and the empty sheet's, less that of the deepest minimum that counts, which needn't lie on the path. A height is over the sheet's middle plane, as that lies about the atom. The solid metal is fcc Ir.", "empty_sheet": {"cell": "N36B35", "unstrained_lattice_constant_A": 2.499, "faces_are_alike": true, "widest_straight_channel_radius_to_the_nuclei_A": 1.67, "buckling_A": 0.0, "cell_moment_muB": {"r²SCAN+rVV10": 1.0, "HSE06+rVV10": 1.0, "rev-vdW-DF2": 1.0, "RPBE": 1.0}, "highest_filled_and_lowest_empty_level_from_the_upper_vacuum_eV": {"r²SCAN+rVV10": [-6.12, -4.8], "HSE06+rVV10": [-6.67, -4.45]}, "about": "This is the lowest form that was found from starts near the plain cut. One whose atoms have hopped to other sites could be lower.", "largest_move_as_the_opening_relaxed_A": 0.23}, "free_atom_moment_muB": {"r²SCAN+rVV10": 3.0, "HSE06+rVV10": 3.0, "rev-vdW-DF2": 3.0, "RPBE": 3.0}, "outcome": "In r²SCAN+rVV10 the opening holds the atom 8.1 eV more tightly than the perfect sheet does, so getting away costs more than passing.", "energies": {"barrier_from_above_eV": {"r²SCAN+rVV10": 1.69, "HSE06+rVV10": 1.75, "rev-vdW-DF2": 1.68, "RPBE": 1.91}, "binding_energy_eV": {"r²SCAN+rVV10": 9.25, "HSE06+rVV10": 9.48, "rev-vdW-DF2": 9.68, "RPBE": 8.49}, "top_over_the_free_atom_eV": {"r²SCAN+rVV10": -7.56, "HSE06+rVV10": -7.73, "rev-vdW-DF2": -8.0, "RPBE": -6.58}, "deepest_minimum_over_the_solid_metal_eV": {"r²SCAN+rVV10": -1.67}, "top_over_the_solid_metal_eV": {"r²SCAN+rVV10": 0.02}, "deepest_minimum_over_an_adatom_on_the_perfect_sheet_eV": {"r²SCAN+rVV10": -8.07, "HSE06+rVV10": -8.46, "rev-vdW-DF2": -8.56, "RPBE": -8.13}, "top_over_an_adatom_on_the_perfect_sheet_eV": {"r²SCAN+rVV10": -6.37, "HSE06+rVV10": -6.72, "rev-vdW-DF2": -6.88, "RPBE": -6.22}}, "agreement": {"barrier_from_above": "The 4 functionals span 0.23 eV (14% of r²SCAN+rVV10's value), and agree on the sign.", "binding_energy": "The 4 functionals span 1.19 eV (13% of r²SCAN+rVV10's value), and agree on the sign.", "top_over_the_free_atom": "The 4 functionals span 1.42 eV (19% of r²SCAN+rVV10's value), and agree on the sign."}, "rates": {"about": "log₁₀ of the passages a second of an atom at the upper landing, by Arrhenius's law with an assumed, and not calculated, attempt frequency of 10¹³ per second. It leaves out getting away on the far side, and the atom's leaving by easier ways.", "at_100_C": {"r²SCAN+rVV10": -9.8, "HSE06+rVV10": -10.6, "rev-vdW-DF2": -9.7, "RPBE": -12.8, "spread_in_decades": 3.1}, "at_400_C": {"r²SCAN+rVV10": 0.3, "HSE06+rVV10": -0.1, "rev-vdW-DF2": 0.4, "RPBE": -1.3, "spread_in_decades": 1.7}}, "landing_from_above": {"height_A": 1.05, "nearest_neighbours_A": {"N": [1.9, 1.9, 1.9]}, "guest_hirshfeld_moment_muB": 0.0, "guest_bader_charge_e": 0.91, "largest_move_of_a_sheet_atom_A": 0.39, "cell_moment_muB": {"r²SCAN+rVV10": 0.0, "HSE06+rVV10": 0.0, "rev-vdW-DF2": 0.0, "RPBE": 0.0}, "highest_filled_and_lowest_empty_level_from_the_upper_vacuum_eV": {"r²SCAN+rVV10": [-5.04, -2.7], "HSE06+rVV10": [-5.68, -2.32]}}, "top_of_the_path": {"height_A": -0.01, "nearest_neighbours_A": {"N": [1.82, 1.82, 1.83]}, "guest_hirshfeld_moment_muB": 0.0, "guest_bader_charge_e": 0.91, "largest_move_of_a_sheet_atom_A": 0.44, "cell_moment_muB": {"r²SCAN+rVV10": 0.0, "HSE06+rVV10": 0.0, "rev-vdW-DF2": 0.0, "RPBE": 0.0}, "highest_filled_and_lowest_empty_level_from_the_upper_vacuum_eV": {"r²SCAN+rVV10": [-4.48, -2.95], "HSE06+rVV10": [-5.21, -2.55]}, "energy_of_bending_the_sheet_alone_eV": 0.71}, "path": {"about": "From above to below, in r²SCAN+rVV10. Energies count from the landing from above, and the images' include the smearing's entropy.", "steps": [{"minimum_eV": 0.0, "height_A": 1.05, "nearest_neighbours_A": {"N": [1.9, 1.9, 1.9]}}, {"hop": "climbed", "top_eV": 1.69, "images_height_A": [1.05, 0.88, -0.01, -0.89, -1.05], "images_eV": [0.0, 0.25, 1.69, 0.22, 0.0], "images_cell_moment_muB": [0, 0, 0, 0, 0]}, {"minimum_eV": 0.0, "height_A": -1.05, "nearest_neighbours_A": {"N": [1.9, 1.9, 1.9]}}], "crosses_this_far_from_the_axis_A": 0.0}, "structures": {"about": "Cartesian positions in Å, from r²SCAN+rVV10, of the guest and of 24 of the sheet's atoms about its way.", "cell": [[15.296, 0.0, 0.0], [-7.648, 13.247, 0.0], [0.0, 0.0, 14.0]], "empty": ["N 1.46 -0.86 0.00", "B -1.32 2.24 0.00", "N -0.01 1.70 0.00", "N -1.29 3.72 0.00", "B 1.28 -2.26 0.00", "N 2.58 -2.98 0.00", "B 2.58 0.01 0.00", "N 3.86 -0.75 0.00", "B 1.30 2.23 0.00", "N 2.56 1.48 0.00", "B 0.00 4.44 0.00", "N 1.28 3.71 0.00", "B 3.84 -2.22 0.00", "B 3.83 2.21 0.00", "N -3.85 -0.74 0.00", "B -3.83 -2.21 0.00", "N -2.57 -2.96 0.00", "B -2.58 0.03 0.00", "N -1.45 -0.84 0.00", "B -3.84 2.22 0.00", "N -2.57 1.49 0.00", "B 0.00 -4.44 0.00", "B -1.27 -2.25 0.00", "N 0.00 -2.97 0.00"], "landing_from_above": ["Ir 0.00 0.00 1.26", "N 1.46 -0.84 0.39", "B -1.30 2.27 0.16", "N 0.00 1.69 0.38", "N -1.29 3.72 -0.02", "B 1.32 -2.26 0.16", "N 2.58 -2.98 -0.01", "B 2.62 -0.01 0.16", "N 3.87 -0.75 -0.01", "B 1.30 2.27 0.15", "N 2.56 1.48 0.13", "B 0.00 4.44 -0.04", "N 1.29 3.72 -0.02", "B 3.85 -2.22 -0.03", "B 3.83 2.21 0.03", "N -3.87 -0.75 -0.01", "B -3.85 -2.22 -0.03", "N -2.58 -2.98 -0.01", "B -2.62 -0.01 0.16", "N -1.46 -0.84 0.39", "B -3.83 2.21 0.03", "N -2.56 1.48 0.14", "B 0.00 -4.42 0.03", "B -1.32 -2.26 0.16", "N 0.00 -2.95 0.14"], "top_of_the_path": ["Ir -0.01 -0.01 -0.04", "N 1.55 -0.91 -0.31", "B -1.33 2.32 -0.11", "N -0.01 1.79 -0.32", "N -1.30 3.77 -0.03", "B 1.35 -2.31 -0.11", "N 2.61 -3.01 -0.03", "B 2.67 -0.02 -0.15", "N 3.91 -0.76 -0.06", "B 1.32 2.32 -0.15", "N 2.56 1.48 -0.13", "B 0.00 4.47 -0.03", "N 1.30 3.76 -0.06", "B 3.87 -2.24 -0.03", "B 3.84 2.21 -0.06", "N -3.91 -0.76 0.07", "B -3.87 -2.23 0.06", "N -2.61 -3.01 0.07", "B -2.66 -0.02 0.16", "N -1.55 -0.89 0.42", "B -3.83 2.21 0.03", "N -2.56 1.47 0.03", "B 0.00 -4.43 0.03", "B -1.35 -2.30 0.16", "N 0.00 -2.95 0.03"]}, "run_times": ["relaxation with r²SCAN+rVV10 in our DFT code (2 atoms): 4 s on 8 vCPUs (AMD EPYC).", "starting structures, relaxed by the learned potential PET-MAD-S 1.6 (71 atoms): 70 s on 4 vCPUs (AMD EPYC).", "r²SCAN+rVV10 relaxations in our DFT code, with searches for lower electronic states, 17 runs (71 to 72 atoms): 77 to 482 s each on 16 vCPUs (AMD EPYC, Intel Xeon).", "a search for resting places and paths, by the learned potential PET-MAD-S 1.6 (72 atoms): 334 s on 8 vCPUs (Intel Xeon).", "r²SCAN+rVV10 climbing elastic band in our DFT code, with a search for lower electronic states at its top, 2 runs (72 atoms): 251 to 362 s each on 16 vCPUs (AMD EPYC).", "single points in our DFT code, with searches for lower electronic states, by r²SCAN+rVV10, rev-vdW-DF2, RPBE, 4 runs (1 to 72 atoms): 86 to 197 s each on 16 vCPUs (AMD EPYC, Intel Xeon).", "HSE06+rVV10 single point in our DFT code, started from r²SCAN+rVV10's, with searches for lower electronic states, 4 runs (1 to 72 atoms): 19 to 32 s each on one H200.", "single points in our DFT code, with searches for lower electronic states, by r²SCAN+rVV10 (71 atoms): 54 s on 16 vCPUs (AMD EPYC).", "r²SCAN+rVV10 relaxation of the solid metal in our DFT code (1 atoms): 9 s on 8 vCPUs (AMD EPYC)."]}